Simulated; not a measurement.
{"formula": "CaPuGe2O7", "space_group": "C2", "property": "electric field gradients and quadrupole couplings", "method": {"name": "r²SCAN+U (U = 1 eV on Pu)", "program": "dft", "known_error": "In our tests on 74 crystals, none a known magnet or with a U, 83 quadrupole couplings lay typically 10% from the measured ones, but small ones can be far off, and in four salts with nearly degenerate d orbitals Fe's Mössbauer splittings were mostly 1.6 to 3 times too large."}, "notes": ["The gradients are for atoms at rest. Vzz is the tensor's principal value of largest size. A coupling is the size of eQVzz/h, for the isotope's tabulated quadrupole moment Q (Stone, IAEA, INDC(NDS)-0833, 2021). A site's number counts its element's sites in the structure's order.", "Spin–orbit coupling is left out, which can move the gradients at and beside Pu. In our tests it moved some heavy elements' by next to nothing, and Bi's in Bi₂Se₃ by over half.", "The remaining notes are on the crystal's structure and ground state.", "r²SCAN+U can choose the wrong magnetic order, or give one to a crystal that really has none."], "caution": "The crystal's structure or ground state is in some doubt; see the notes after the results.", "values": {"sites": {"Ca": {"Vzz_1e21_V_per_m2": 4.21, "asymmetry": 0.39, "isotope": "43Ca", "quadrupole_coupling_size_MHz": 4.15, "highest_NQR_line_MHz": 0.876}, "Pu": {"Vzz_1e21_V_per_m2": null}, "Ge": {"Vzz_1e21_V_per_m2": 5.49, "asymmetry": 0.3, "isotope": "73Ge", "quadrupole_coupling_size_MHz": 26.0, "highest_NQR_line_MHz": 4.3}, "O1": {"Vzz_1e21_V_per_m2": 12.5, "asymmetry": 0.3, "Vzz_axis": "at 14° to its shortest bond (to Ge)", "isotope": "17O", "quadrupole_coupling_size_MHz": 7.71, "highest_NQR_line_MHz": 2.27}, "O2": {"Vzz_1e21_V_per_m2": 9.22, "asymmetry": 0.35, "Vzz_axis": "towards a neighbouring Ge", "isotope": "17O", "quadrupole_coupling_size_MHz": 5.71, "highest_NQR_line_MHz": 1.67}, "O3": {"Vzz_1e21_V_per_m2": 9.01, "asymmetry": 0.29, "Vzz_axis": "towards a neighbouring Ge", "isotope": "17O", "quadrupole_coupling_size_MHz": 5.58, "highest_NQR_line_MHz": 1.65}, "O4": {"Vzz_1e21_V_per_m2": 8.65, "asymmetry": 0.13, "Vzz_axis": "towards a neighbouring Ge", "isotope": "17O", "quadrupole_coupling_size_MHz": 5.35, "highest_NQR_line_MHz": 1.6}}}, "structure": {"cell": {"a": 7.101, "b": 9.27, "c": 4.955, "beta": 102.38}, "sites": [["Ca", "2a", 0, 0, 0], ["Pu", "2a", 0, 0.6131, 0], ["Ge", "4c", 0.2196, 0.2931, 0.4138], ["O", "2b", 0, 0.245, 0.5], ["O", "4c", 0.1102, 0.8021, 0.2748], ["O", "4c", 0.2093, 0.4518, 0.2221], ["O", "4c", 0.2439, 0.6431, 0.7854]], "relaxed_in": "r²SCAN+U (U = 1 eV on Pu)", "starting_structure": "a calculated one from the Alexandria database"}, "ground_state": {"method": "r²SCAN+U", "program": "dft", "energy_above_hull_meV_per_atom": 60, "magnetic_order": "ferromagnetic", "kind_of_order_is_decided_in_this_method": false}, "notes_on_the_results": {"notes": ["In 10²¹ V/m², Vzz comes out as +42.1 (asymmetry 0.61) at Pu. That isn't given as a value, since the f shell may be partly filled, and this calculation can't be relied on for which of its orbitals are filled.", "By Löwdin's projections, O1's p orbital along the axis of Vzz holds 1.49 electrons, and the two across it 1.81 each on average; O2's p orbital along the axis of Vzz holds 1.52 electrons, and the two across it 1.75 each on average; O3's p orbital along the axis of Vzz holds 1.52 electrons, and the two across it 1.74 each on average. These counts move charge from anions to cations, so they compare only between sites with like neighbours, and to about 0.03 electron. In our tests such counts followed large changes of a gradient, but not always those of about 10%.", "The gradients are those of the magnetic state, whose order, uneven filling of the orbitals or slight distortion can give a site a gradient or an asymmetry that the structure's symmetry forbids. Where it makes a site's atoms differ, the largest is given. Vzz runs from +8.67 to +9.01 at O3, from +8.19 to +8.65 at O4 and from +4.77 to +5.49 at Ge. An NQR line leaves out the hyperfine field of that order, which would split it.", "The remaining notes are on the crystal's structure and ground state.", "The ground state's moments on plutonium are the spins alone, without the orbital moments that spin–orbit coupling brings. The real moments on plutonium, and their order, may be quite different, or they may vanish.", "The magnetic order is undecided, since the lowest states are too close to rank with confidence.", "The gap depends on the order: in r²SCAN+U and on the same k-points, another state, with opposed spins and no net moment, has a gap that is 0.11 eV wider.", "An order of the f orbitals strains the crystal by up to 0.5% and shifts atoms by up to 0.06 Å, which is averaged out in the structure that is given.", "The electrons with a U may settle in several states, and this is the lowest that a search found in this cell."]}, "run_times": {"this_property": ["r²SCAN+U single point with electric field gradients (11 atoms, 288 k-points, spin-polarised): 87 s on 16 vCPUs (Intel Xeon).", "r²SCAN+U single point (11 atoms, 288 k-points, spin-polarised): 68 s on 16 vCPUs (Intel Xeon).", "Together these used 41 vCPU-minutes."]}}